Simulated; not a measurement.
{"formula": "ThRhSiH", "space_group": "P4/nmm", "property": "electric field gradients and quadrupole couplings", "method": {"name": "r²SCAN", "program": "dft", "known_error": "In our tests on 74 crystals, 83 quadrupole couplings of various elements lay typically 10% from the measured ones, and within 25% four times in five, though small ones can be far off."}, "notes": ["The gradients are for atoms at rest. Vzz is the tensor's principal value of largest size. A coupling is the size of eQVzz/h, for the isotope's tabulated quadrupole moment Q (Stone, IAEA, INDC(NDS)-0833, 2021).", "Spin–orbit coupling is left out, which can move the gradients at and beside Th. In our tests it moved some heavy elements' by next to nothing, and Bi's in Bi₂Se₃ by over half.", "We haven't compared a gradient at Th with measurement, so the known error doesn't cover it.", "Our tests had no ²H."], "caution": "Some of these results are doubtful; see the notes after them.", "structure": {"origin_choice": 2, "cell": {"a": 4.081, "c": 7.567}, "sites": [["Th", "2c", 0.25, 0.25, 0.327], ["Rh", "2a", 0.75, 0.25, 0], ["Si", "2c", 0.25, 0.25, 0.8271], ["H", "2b", 0.75, 0.25, 0.5]], "relaxed_in": "r²SCAN", "starting_structure": "a calculated one from the Alexandria database"}, "values": {"sites": {"Th": {"Vzz_1e21_V_per_m2": -1.52, "asymmetry": 0.0, "isotope": "229Th", "quadrupole_coupling_size_MHz": 114, "highest_NQR_line_MHz": 34.3}, "Rh": {"Vzz_1e21_V_per_m2": -4.29, "asymmetry": 0.0}, "Si": {"Vzz_1e21_V_per_m2": 0.69, "asymmetry": 0.0}, "H": {"Vzz_1e21_V_per_m2": -0.09, "asymmetry": 0.0, "Vzz_axis": "along c", "isotope": "2H", "quadrupole_coupling_size_MHz": 0.0063, "highest_NQR_line_MHz": 0.0047}}}, "ground_state": {"method": "r²SCAN", "program": "dft", "energy_above_hull_meV_per_atom": 0, "magnetic_order": "none"}, "notes_on_the_results": {"notes": ["At Th, Rh and Si, a coarser mesh of k-points may change the gradient by up to a quarter, or by 0.04 × 10²¹ V/m² where it is small."]}, "run_times": {"this_property": ["r²SCAN single point with electric field gradients (8 atoms, 3,150 k-points): 11 s on 16 vCPUs (Intel Xeon).", "r²SCAN single point with electric field gradients (8 atoms, 1,452 k-points): 34 s on 4 vCPUs (Intel Xeon).", "Together these used 5.2 vCPU-minutes."]}}